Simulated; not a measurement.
{"material": "amorphous Si₇₇B₂₃ oxynitride with 48% N", "nominal_atomic_percent": {"B": 9.13, "N": 28.95, "O": 31.37, "Si": 30.55}, "how_its_cells_were_made": "The learned potential PET-MAD-S 1.6 cooled 6 melts of about 101 atoms (starting temperature 4100 to 4400 K) at 110 to 120 K/ps, with its pressure corrected to DFT's, to 45% of their starting temperature, and then to 300 K in a few ps. VASP, in r²SCAN+rVV10 without spin, then relaxed each glass's atoms and volume at 0 K. Springs kept the hot anions from pairing. So fast a quench leaves more disorder than a real glass has, and the composition may really crystallise or unmix.", "caution": "Some of these results are doubtful; see the notes after them.", "cell": "Number 6 of 6. One cell's values scatter about the glass's.", "atoms_in_the_cell": {"B": 9, "N": 29, "O": 32, "Si": 31}, "structure": {"method": "A learned potential's quench, last relaxed in r²SCAN+rVV10 by our DFT code.", "cubic_cell_side_angstrom": 10.792, "positions_angstrom": {"B": [[0.7, 2.29, 0.03], [7.22, 6.23, 4.56], [8.7, 4.19, 4.89], [3.62, 10.14, 0.12], [9.39, 3.6, 10.51], [10.35, 2.45, 4.78], [1.76, 3.85, 6.48], [0.31, 3.81, 3.38], [8.44, 8.18, 4.59]], "N": [[6.37, 7.41, 10.3], [3.35, 0.27, 9.77], [1.41, 3.39, 7.81], [4.0, 2.41, 2.5], [0.01, 3.49, 10.25], [7.71, 7.43, 5.43], [5.55, 2.15, 0.06], [7.98, 0.79, 9.76], [9.13, 7.0, 10.52], [10.56, 5.62, 8.22], [0.96, 9.73, 5.52], [3.63, 7.36, 10.12], [7.74, 9.61, 7.63], [2.01, 2.3, 0.51], [5.55, 1.45, 5.08], [4.14, 2.6, 8.47], [2.13, 0.74, 7.35], [10.59, 8.91, 1.43], [5.07, 5.31, 8.84], [4.88, 9.68, 0.4], [9.92, 3.55, 4.04], [8.54, 2.67, 0.44], [0.18, 1.57, 5.45], [5.86, 9.19, 5.23], [5.69, 7.58, 7.41], [5.92, 6.43, 3.93], [9.38, 8.93, 4.0], [1.5, 3.75, 2.92], [2.36, 9.44, 0.59]], "O": [[3.77, 7.56, 5.4], [6.81, 3.23, 8.94], [3.43, 10.38, 4.81], [2.26, 5.07, 9.6], [5.87, 3.67, 6.66], [5.65, 0.43, 8.66], [8.84, 0.13, 1.7], [3.78, 9.39, 7.39], [10.25, 0.11, 7.56], [1.78, 9.12, 8.81], [5.28, 0.04, 3.13], [1.95, 8.56, 3.26], [7.39, 1.38, 7.04], [2.85, 3.11, 6.04], [7.87, 3.04, 5.12], [9.85, 9.29, 9.53], [5.15, 4.66, 1.55], [0.88, 7.38, 10.37], [3.06, 6.69, 7.67], [10.71, 1.11, 0.1], [7.3, 6.05, 1.63], [8.68, 4.61, 9.95], [7.95, 8.5, 1.64], [0.02, 6.89, 5.37], [9.26, 4.78, 6.09], [7.78, 6.29, 8.27], [7.96, 5.22, 4.17], [9.91, 8.44, 6.93], [4.9, 7.28, 1.78], [6.42, 2.54, 2.56], [1.44, 0.03, 2.9], [1.15, 4.86, 5.86]], "Si": [[3.49, 5.98, 9.12], [6.25, 6.62, 8.77], [2.74, 2.34, 7.53], [5.43, 3.74, 8.22], [9.17, 9.41, 2.21], [5.31, 1.67, 3.36], [9.11, 1.03, 0.32], [4.93, 8.06, 0.28], [6.69, 2.41, 5.99], [5.04, 10.63, 4.74], [1.39, 9.45, 1.92], [0.66, 0.41, 6.5], [10.31, 8.19, 10.66], [6.83, 8.55, 6.6], [5.26, 3.04, 1.49], [10.62, 8.48, 5.47], [10.6, 5.59, 6.43], [2.4, 2.72, 2.0], [9.12, 5.92, 9.14], [4.0, 7.84, 7.05], [2.19, 8.29, 10.16], [4.64, 1.35, 9.58], [7.2, 0.35, 8.29], [2.79, 10.31, 8.35], [7.7, 7.24, 0.59], [5.79, 6.0, 2.21], [0.85, 4.42, 9.03], [2.01, 9.92, 4.19], [7.18, 2.31, 10.22], [5.13, 7.75, 4.6], [9.46, 9.57, 7.99]]}}, "density": {"method": "The volume that VASP's r²SCAN+rVV10 gave after the learned potential's quench.", "known_error": "It was 4% from the measured density (root mean square) in 45 oxide glasses and dense films.", "g_per_cm3": 2.49}, "thermal_conductivity": {"method": "Calculated by the harmonic theory of Allen and Feldman, in r²SCAN+rVV10 without spin, by our plane-wave PAW DFT code. That relaxed the cell's atoms again at its volume, to 0.003 eV/Å, and found its force constants by perturbation theory, at 500 eV and Γ. They were interpolated to 4×4×4 wavevectors, with the long-ranged forces of the Born charges. A mode's diffusivity sums its couplings to the others by the heat flux, and we gave that sum's delta function a Gaussian's standard deviation of 1.7 meV, which is four spacings of the lower half of the modes. The modes have Bose–Einstein statistics, and the structure is frozen at every temperature. Anharmonicity, the long free paths of sound waves, any electrons' heat and a film's interfaces are left out.", "known_error": "It usually reads low, and it failed its check on films. For about 55 bulk oxide glasses at room temperature, it gave a median 0.8 of the measured value, and 0.65 to 1.1 for eight in ten. About a quarter of those were measured as diffusivities, which we multiplied by our own heat capacities. For 19 oxide and nitride films the median was 0.8 too, but that range was 0.5 to 1.6, and it predicted the changes between one laboratory's films no better than assuming none. In–Zn and In–Ga–Zn oxides read 0.45 to 0.75, and no oxide of Hf or Zr could be checked. Other temperatures are nearly unchecked, and the cold values can be much lower still, as Si₃N₄'s was at 100 K.", "at_300_k_w_per_m_k": 0.974, "along_x_y_and_z_at_300_k_w_per_m_k": [1.06, 0.959, 0.901], "by_temperature_w_per_m_k": {"100 K": 0.413, "150 K": 0.618, "200 K": 0.77, "250 K": 0.885, "300 K": 0.974, "400 K": 1.1, "500 K": 1.18, "600 K": 1.23}}, "dielectric_response": {"method": "Perturbation theory in r²SCAN+rVV10 by our DFT code, on a shifted 2×2×2 mesh, with the ions' part from the harmonic modes at Γ. One soft mode can dominate that part in a cell.", "known_error": "These weren't themselves checked against measurements. In 356 oxide cells both constants were a median 2% above those of a method in VASP, whose static constant erred by about 25% against measured oxides. That one was 1.6 to 1.8 times too high for five of nine films with much La or Zr, and only 0.4 to 0.6 of the four highest measured constants, those of Nb₂O₅, SrTa₂O₆, LaLuO₃ and a bismuth borate.", "electronic_dielectric_constant": 2.96, "static_dielectric_constant": 5.5, "mean_born_charges_e": {"B": 1.95, "N": -2.08, "O": -1.76, "Si": 3.19}}, "notes_on_the_results": {"caution": ["In this cell, as last relaxed in r²SCAN+rVV10 by our DFT code, boron has only two neighbours within 2 Å at 3 of 9 sites. The learned potential's fast quench often leaves such atoms, which a real glass needn't have. In r²SCAN+rVV10, cells with them typically have a harmonic mode at 1,800 to 2,100 cm⁻¹, which cells without them lack."]}, "run_times": ["r²SCAN+rVV10 relaxation, perturbation theory with a field and Allen–Feldman sums in our DFT code (101 atoms): 445 s on 16 vCPUs (AMD EPYC)."]}